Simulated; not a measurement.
{"formula": "BaMg3Zn", "space_group": "P6_3/mmc", "property": "plasma frequency and Fermi velocity", "method": {"name": "r²SCAN", "program": "The DFT code and BoltzTraP2 26.3.1", "known_error": "In our tests on 28 metals, its plasma frequencies missed the measured ones by 13% in the median and were mostly too high, most of all in the magnets Fe and FeSn, at 1.7 and 2.6 times the measured."}, "notes": ["BoltzTraP2 interpolated the bands from 2794 irreducible k-points. The sums over the Fermi surface are at 300 K, without spin–orbit coupling. The plasma frequency is Drude's, unscreened. All electrons are taken to have one mean free path λ, which isn't calculated. Correlations that make electrons heavier are left out."], "structure": {"cell": {"a": 7.229, "c": 6.143}, "sites": [["Ba", "2c", "1/3", "2/3", 0.25], ["Mg", "6h", 0.8194, 0.6388, 0.25], ["Zn", "2a", 0, 0, 0]], "relaxed_in": "r²SCAN", "starting_structure": "a calculated one from the Alexandria database"}, "values": {"plasma_frequency_eV": 3.68, "rms_fermi_velocity_1e5_m_per_s": 4.75, "resistivity_times_mean_free_path_1e-16_ohm_m2": 18.9, "lowest_plasma_frequency_eV": 3.51, "highest_plasma_frequency_eV": 4.0, "resistivity_times_mean_free_path_along_best_axis_1e-16_ohm_m2": 18.2, "resistivity_times_mean_free_path_along_worst_axis_1e-16_ohm_m2": 19.3}, "ground_state": {"method": "r²SCAN", "program": "dft", "energy_above_hull_meV_per_atom": 102, "magnetic_order": "none"}, "notes_on_the_results": {"notes": ["The plasma frequency is 3.51 eV in the ab plane and 4.00 along c, with a root mean square of 3.68. On their own k-mesh, these sums have 0.64 states per eV and atom at the Fermi level.", "The resistivity times λ is 19.3 × 10⁻¹⁶ Ω m² in the ab plane and 18.2 along c, with a harmonic mean of 18.9."]}, "run_times": {"this_property": ["r²SCAN single point with band energies (10 atoms, 252 k-points, bands at 40 k-points): 18 s on 4 vCPUs (Intel Xeon).", "r²SCAN single point with band energies, 11 runs (10 atoms, 252 k-points): from 5 s (bands at 168 k-points) to 65 s (bands at 1,397 k-points) on 16 vCPUs, summing to 4.3 min.", "BoltzTraP2, band interpolation and Boltzmann transport, 6 runs (10 atoms, 7 bands): from 4 s (40 irreducible k-points) to 59 s (2,794 irreducible k-points) on 4 vCPUs (Intel Xeon), summing to 92 s.", "Together these used 77 vCPU-minutes."]}}